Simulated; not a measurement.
{"step": "RuCl4* + AlH2* → AlH2Cl* + RuCl3*", "face": "RuAl(110)", "about": "Part of a network of reactions for the thermal atomic layer deposition of RuAl on itself. The slab was cut from the crystal at rev-vdW-DF2's lattice (a = 2.993 Å), and is 6.3 Å thick, with its lowest 50% of atoms held and Al and Ru outermost. In rev-vdW-DF2 its surface energy is 42% above that of the lowest face that was tried, (100), at chemical potentials midway between those of the film's equilibria with its two neighbouring solids. In rev-vdW-DF2's tests of this slab with Cl, CO and an adatom, a finer k-mesh than the energies' moved an energy of adsorption by up to 0.007 eV (0.4%), a wider cell (where the site was the same) by 0.01 eV (0.6%), and more held layers by 0.05 eV (2.7%), where the percentages are of those energies' mean size. The clean slab has no moment in rev-vdW-DF2, but r²SCAN+rVV10 has a magnetic state that is 1 meV an atom lower, which isn't used.", "method": "Plane-wave PAW DFT in our DFT code. rev-vdW-DF2 made the structures and vibrations, from starts that learned potentials proposed, and r²SCAN+rVV10, optB88-vdW and RPBE are single points on those structures. optB88-vdW is close kin to rev-vdW-DF2, so their agreement shows little, and RPBE has no dispersion, so it binds large fragments too weakly. A star marks what is adsorbed. Each fragment is alone in its cell on a clean face, where a film that grows is crowded and rough. Energies are electronic, with no zero-point energy unless they say so. The slab is Al32Ru32, with its lowest 32 atoms held, in a cell of 1.01 nm² by 22.5 Å, with a dipole correction. Its k-mesh is 2×2 shifted for structures and 3×3 for energies, which are extrapolated from a Gaussian smearing of 0.2 eV. Each energy had a search for lower electronic states. rev-vdW-DF2's also tested for a magnet, and the other methods have spin only where it found one. Wavenumbers are with the slab held still, so by the reduced mass the stretch of a bond to one of its atoms is too low, by up to about half where that atom is much the lighter. Reactants and products are each at their lowest found, and apart, from runs that aren't among those timed here. For a metal complex that any cycle doses, a whole silane, H2, O2, O3 and N2O, that is only among the forms in which it lands from the gas. Atoms count as bonded within 1.22 times the sum of their covalent radii plus 0.1 Å, and hollows of different stacking aren't told apart.", "search": "The learned potential PET-MAD began 36 scans and 80 guesses with the bonds half made, and refined the lowest, which it also tried at 24 other places. Another learned potential climbed from 32 copies of the lowest tops. DFT tried 2 of the lowest paths, and a lower one may exist. Moves between sites and conformers are taken to be faster than the step. One calculator jumped between all these structures, which is the likely cause of any warning on its trajectory's energy.", "known_errors": ["Against 15 barriers of small molecules on Ru, Rh, Ir and NiAl, derived from measurements (three are those of functionals that match molecular beams, one of them RPBE), the mean absolute error was 0.41 eV (46% of the mean size) in rev-vdW-DF2, 0.50 (55%) in r²SCAN+rVV10, 0.35 (39%) in optB88-vdW and 0.16 (18%) in RPBE. On average rev-vdW-DF2 put the 7 from the gas 0.56 eV (77%) too low, the 5 splittings on the surface 0.29 eV (31%) too low and the 3 recombinations 0.28 eV (22%) too high. In rev-vdW-DF2, 29 differences between them of over 0.2 eV (0.87 on average) were 58% off, and 86% had the right sign. So rev-vdW-DF2 missed our pass mark (0.2 eV and 25%, with differences under 50% off and 85% right in sign). RPBE met it. Trends between faces are barely tested. No measured case had a halogen, a precursor or a large ligand, or was on Mo or a silicide.", "In all 26 whole reactions that were checked against tabulated enthalpies (of metal halides, carbonyls and RuO₄), all four methods put the way from the gaseous precursor to the film too far uphill, by a mean 1.6 to 1.9 eV a molecule (47% to 57% of the mean size). Their spread doesn't show this error, and how it's shared among the steps is unknown.", "A random 162 steps were searched again on PET-MAD alone, about three times as hard and from another seed. In rev-vdW-DF2 its top was over 0.1 eV lower (about 14% of a typical barrier) in 24, and that much higher in 11. Only 10 of the lower ones were converged saddles that lead to the products, and those were at most 0.5 eV lower.", "As a test of the program alone, VASP made r²SCAN+rVV10 single points on the same structures for 1099 steps of smaller fragments without spin. Its barriers differed from our DFT code's by a mean 0.004 eV (0.6% of their mean size), and by at most 0.03."], "outcome": "The top is a saddle that was converged on DFT's forces, with a negative curvature along its mode. DFT relaxations from its two sides gave the structures before and after it. Those could stop at 0.05 eV/Å, so either may be a shelf and no true minimum.", "top_above_the_reactants_eV": {"rev-vdW-DF2": 0.81, "r²SCAN+rVV10": 0.81, "optB88-vdW": 0.83, "RPBE": 1.02, "range": "0.21 eV, 24% of their mean size (0.02 eV without RPBE)"}, "reaction_energy_eV": {"rev-vdW-DF2": -0.49, "r²SCAN+rVV10": -0.58, "optB88-vdW": -0.39, "RPBE": -0.63, "range": "0.24 eV, 46% of their mean size (0.19 eV without RPBE)", "signs": "agree"}, "rates": {"about": "By transition-state theory, at kT/h over the highest in free energy of the top and the two sides, with no tunnelling, diffusion or count of equivalent paths. Where two fragments meet, a constant is per site, and is to be multiplied by both coverages. The adsorbate's atoms vibrate harmonically on a rigid slab, with imaginary modes and those under 50 cm⁻¹ raised to that, which understates the entropy of what is loosely bound.", "°C": [200, 300, 400], "forward": {"rev-vdW-DF2_zero_point_change_to_the_top_eV": -0.04, "rev-vdW-DF2_prefactor_over_the_top_at_300_°C_per_s": "4.7e+12", "log10_rate_constant_per_s": {"rev-vdW-DF2": [4.4, 5.9, 6.9], "r²SCAN+rVV10": [4.4, 5.9, 6.9], "optB88-vdW": [4.2, 5.7, 6.8], "RPBE": [2.2, 4.0, 5.3], "range": [2.2, 1.9, 1.6], "range_without_RPBE": [0.2, 0.2, 0.1]}}, "backward": {"rev-vdW-DF2_zero_point_change_to_the_top_eV": 0.0, "rev-vdW-DF2_prefactor_over_the_top_at_300_°C_per_s": "5.1e+11", "log10_rate_constant_per_s": {"rev-vdW-DF2": [-2.0, 0.4, 2.0], "r²SCAN+rVV10": [-3.1, -0.5, 1.3], "optB88-vdW": [-1.2, 1.0, 2.6], "RPBE": [-5.8, -2.8, -0.7], "range": [4.6, 3.8, 3.3], "range_without_RPBE": [1.9, 1.5, 1.3]}}}, "in_rev-vdW-DF2": {"apart": {"RuCl4*": "Ru to 1 Al; Cl to 1 Ru (×4)", "AlH2*": "Al to 2 Al and 2 Ru; H to 1 Ru", "AlH2Cl*": "Al to 2 Al and 2 Ru; H to 1 Ru (×2)", "RuCl3*": "Ru to 2 Al and 2 Ru; Cl to 1 Ru; Cl to 2 Ru (×2)"}, "along_the_path": {"before": {"eV_against_the_top_on_the_structures_mesh": -0.49, "parting_Ru1–Cl3_Å": 2.34, "forming_Cl3–Al6_Å": 4.15, "bonded": "Ru to 1 Al and 2 Ru; Cl to 1 Ru (×4); Al to 2 Al and 2 Ru; H to 1 Ru (×2)"}, "top": {"eV_against_the_top_on_the_structures_mesh": 0.0, "parting_Ru1–Cl3_Å": 2.58, "forming_Cl3–Al6_Å": 2.45, "bonded": "Ru to 1 Al and 2 Ru; Cl to 1 Ru; Cl to 1 Al and 1 Ru (×2); Al to 1 Al and 2 Ru; H to 1 Ru (×2)"}, "after": {"eV_against_the_top_on_the_structures_mesh": -1.39, "parting_Ru1–Cl3_Å": 5.79, "forming_Cl3–Al6_Å": 2.1, "bonded": "Ru to 1 Al and 2 Ru; Cl to 1 Ru; Cl to 1 Al and 1 Ru (×2); Al to 2 Al and 2 Ru; H to 1 Ru (×2)"}}, "at_the_top": {"bonds_to_the_slab_Å": {"Ru1–Al(s)": [2.49], "Ru1–Ru(s)": [2.74, 2.77], "Cl2–Ru(s)": [2.38], "Cl4–Al(s)": [2.5], "Cl4–Ru(s)": [2.77], "Cl5–Ru(s)": [2.49], "Cl5–Al(s)": [2.82], "Al6–Ru(s)": [2.41, 2.47], "Al6–Al(s)": [2.56], "H7–Ru(s)": [1.74], "H8–Ru(s)": [1.77]}, "own_bonds_Å": {"Ru1–Cl2": 2.35, "Ru1–Cl3": 2.58, "Ru1–Cl4": 2.44, "Ru1–Cl5": 2.37, "Cl3–Al6": 2.45, "Al6–H7": 1.8, "Al6–H8": 1.8}, "bader_charge_e": -1.15, "bader_charges_e": {"Ru1": 0.24, "Cl2": -0.45, "Cl3": -0.69, "Cl4": -0.61, "Cl5": -0.49, "Al6": 1.8, "H7": -0.47, "H8": -0.5}, "work_function_eV": {"clean": 4.91, "with_it": 4.75}, "d_band_centre_of_the_bonded_atoms_when_clean_eV": -0.83, "largest_move_of_a_slab_atom_Å": 0.27, "wavenumbers_cm-1": "73i 58 68 72 121 133 142 161 170 178 191 204 209 225 239 267 291 294 322 332 844 897 1387 1483", "structure_Å": "Ru1 0.00 0.00 2.12; Cl2 0.21 2.32 2.43; Cl3 -2.45 0.52 2.72; Cl4 0.18 -2.43 2.20; Cl5 2.36 -0.16 2.24; Al6 -3.77 2.40 1.86; H7 -5.36 1.55 1.77; H8 -3.31 4.14 1.91; Al(s) 0.88 -0.65 -0.12; Ru(s) -1.73 -0.66 0.05; Ru(s) 0.05 1.85 0.10; Al(s) -0.88 -3.19 0.06; Ru(s) 1.74 -3.12 0.01; Ru(s) 3.44 -0.72 0.06; Al(s) -2.51 1.74 -0.26; Ru(s) -3.39 4.13 0.14; Ru(s) -5.19 1.71 0.05"}}, "notes": ["Past the top further bonds part, to give AlH2Cl* + RuCl2* + Cl*, so the path doesn't end at the equation's products, and any backward rate follows only from detailed balance."], "run_times": ["a search for a fragment's poses with the learned potential PET-MAD (69 atoms): 853 s on 16 vCPUs (Intel Xeon).", "a search for a step's saddles with the learned potential PET-MAD (72 atoms): 1,751 s on 16 vCPUs (Intel Xeon).", "rev-vdW-DF2 search for a saddle and its ends in our DFT code, with the learned potential PET-MAD choosing the steps, 2 runs (72 atoms): 398 to 553 s each on 16 vCPUs (AMD EPYC).", "rev-vdW-DF2 relaxation of a slab in our DFT code (64 atoms): 22 s on 16 vCPUs (AMD EPYC).", "rev-vdW-DF2 single point on a slab in our DFT code, with a search for lower electronic states, 3 runs (64 to 72 atoms): 40 to 566 s each on 16 vCPUs (Intel Xeon).", "r²SCAN+rVV10 single point on a slab in our DFT code, with a search for lower electronic states, 2 runs (64 to 72 atoms): 60 to 191 s each on 16 vCPUs (AMD EPYC, Intel Xeon).", "optB88-vdW single point on a slab in our DFT code, with a search for lower electronic states, 2 runs (64 to 72 atoms): 49 to 61 s each on 16 vCPUs (Intel Xeon).", "RPBE single point on a slab in our DFT code, with a search for lower electronic states, 2 runs (64 to 72 atoms): 22 to 31 s each on 16 vCPUs (Intel Xeon).", "searches for saddles and their ends with a learned potential, and not DFT (72 atoms): 26 s on one shared H100.", "rev-vdW-DF2 force constants of an adsorbate by finite differences in our DFT code, 2 runs (72 atoms): 403 to 665 s each on 16 vCPUs (Intel Xeon)."]}